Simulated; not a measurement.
{"material": "amorphous SiO₂/largely crystalline HfO₂ with an oxide layer of 50% Pb and 50% Ti", "family": "dipole layers between amorphous silica and largely crystalline hafnia", "design": {"dopant": "Ti", "codopant": "Pb", "share": 50}, "added_cations_1e14_per_cm2": {"Pb": 3.63, "Ti": 3.63}, "method": "Learned potentials made this structure. NEP89 quenched the two films, and PET-MAD relaxed them, and then, with every mass set to 25 u, melted the middle of the stack at 5000 K, held it at 3200 K for 4.5 ps, cooled it to 1400 K in 9 ps and then to 100 K, and relaxed it. r²SCAN at 500 eV (PAW, Γ point, dipole correction) then relaxed it for up to 12 steps, towards 0.12 eV/Å. Atoms tagged 0 stayed where the potentials put them, and those tagged 2 moved as one body. The undoped stacks' and crystalline oxides' values were calculated beforehand in the DFT code, with the same PAW files. A threshold shift is the vacuum step of a blank, which is the same stack with a layer of HfO₂, less this stack's.", "check_against_measurements": "This method missed its check: for six elements, differences between mean shifts were 0.32 V off, where 0.25 was allowed and predicting no change gives 0.44. That supports a large change's direction, and not its size. The other quantities are unchecked. No measured shift was compared for Pb. Measured with Ti alone, in other stacks: about +0.25 V for 1 nm of its oxide (Maeng et al., Applied Physics Letters 96, 082905, 2010).", "limits": "There is no silicon channel, gate metal or fixed charge, and the layer was put at the interface by hand. The potentials have no explicit long-range electrostatics. PET-MAD's energies favour large dipoles more than r²SCAN's do, so it probably exaggerates differences between layers. The slab's free faces can set its gap. The melt's height is fixed by an assumed volume for each oxide, which the added thickness mostly repeats.", "note": "This is one small glass. Its step scatters from glass to glass by 0.6 to 1.2 V, depending on the layer, so only the mean of many is a prediction. A state's shares are as the DFT code divides it among the atoms, and another division would give other shares.", "zero_of_the_shifts": "The blank only adds HfO₂ to HfO₂, which should shift nothing, yet its vacuum step lies 0.26 ± 0.05 V from that of the stack with no layer, for an unknown cause. So the zero of these shifts is unsure by about that much, and those from the blank were mostly more negative than the measured ones.", "threshold_shift_of_all_cells_V": {"mean": -0.456, "standard_error": 0.061, "cells": 127, "mean_from_the_stack_with_no_layer": -0.196}, "r2SCAN": {"vacuum_step_hafnia_less_silica_eV": -0.952, "slab_gap_eV": 3.307, "highest_filled_state_shares": {"Si": 0.0, "O": 0.96, "Hf": 0.04, "Pb": 0.0, "Ti": 0.0}, "lowest_empty_state_shares": {"Si": 0.0, "O": 0.22, "Hf": 0.05, "Pb": 0.01, "Ti": 0.72}, "threshold_shift_V": -0.843, "largest_force_left_eV_per_angstrom": 0.075, "dopants": {"Pb": {"effective_coordination_number": 3.17, "oxygen_bond_angstrom": 2.318, "share_of_its_oxygens_on_Si": 0.64, "share_of_its_oxygens_on_Hf": 0.43}, "Ti": {"effective_coordination_number": 4.25, "oxygen_bond_angstrom": 1.858, "share_of_its_oxygens_on_Si": 0.12, "share_of_its_oxygens_on_Hf": 0.88}}, "Si_O_Si_bridges": 44, "oxygens_on_one_Si": 8, "O_O_bonds": 0}, "structure_from_the_learned_potentials": {"cell_angstrom": [10.5, 10.5, 29.0], "elements": "Si O O Si O O Si O O O O O O O O O O O Si Si O Si O O O O Si Si O O Si O O Si Si O Si O Si Si O O O O Si Si O O O O O O O Si Si O O O Si Si Si O O Si O O O Si O O O Si O O O O Hf O O O O Hf O O O O Hf O O O O O O Hf O Hf O O Hf O O O O Hf Hf Hf Hf Hf O Hf Hf Hf Hf O Hf Hf Hf O Hf O O O O Hf O Hf O O O O O O O O O O Hf O O Hf O Hf O O O Pb O O Pb Pb O O O O O O Ti O O Ti Ti Ti O Pb", "tags": "00100110100011011001000010011011101100100111100001101101110010010111010111121121111211222212122221221222112121112122112211122111221212221122211211111111111111111111", "positions_angstrom": [[9.808, 4.388, 5.851], [6.827, 3.411, 7.645], [9.449, 6.536, 11.873], [0.954, 9.727, 6.298], [6.502, 7.398, 5.302], [4.971, 6.887, 9.655], [2.954, 4.478, 9.013], [2.878, 5.903, 8.207], [8.408, 7.537, 9.657], [0.759, 0.532, 5.313], [5.803, 4.938, 5.854], [9.678, 7.114, 7.306], [3.444, 6.521, 14.019], [9.113, 1.647, 11.792], [9.866, 4.404, 7.466], [2.862, 8.236, 9.181], [7.696, 3.867, 12.205], [4.779, 7.23, 7.14], [6.358, 0.833, 6.286], [9.838, 1.698, 10.333], [8.28, 4.0, 5.457], [10.03, 7.358, 5.743], [0.396, 3.266, 5.358], [7.738, 0.859, 7.185], [6.412, 4.475, 9.972], [0.888, 8.255, 5.617], [6.811, 3.658, 6.048], [9.41, 7.875, 10.908], [2.475, 7.789, 11.934], [4.859, 0.7, 7.003], [0.053, 4.125, 8.879], [1.047, 7.477, 14.433], [5.814, 0.547, 11.91], [3.263, 0.778, 7.437], [5.813, 3.415, 8.898], [3.037, 4.568, 10.608], [3.914, 7.117, 8.483], [10.159, 9.804, 7.32], [5.133, 1.778, 11.187], [6.037, 6.415, 6.498], [4.265, 3.652, 8.464], [10.24, 3.911, 12.262], [5.76, 1.979, 9.709], [1.582, 3.678, 8.61], [2.071, 6.955, 13.282], [0.844, 1.93, 6.163], [7.196, 6.24, 7.656], [6.655, 10.052, 5.305], [10.175, 5.834, 5.176], [2.037, 9.978, 10.952], [0.177, 5.303, 10.011], [2.39, 1.992, 6.726], [0.407, 8.083, 10.302], [2.358, 0.921, 10.41], [7.415, 8.677, 5.7], [3.478, 1.653, 11.334], [9.531, 3.095, 9.621], [3.104, 0.907, 9.01], [9.21, 0.554, 7.832], [8.287, 7.394, 8.075], [8.952, 3.034, 12.701], [6.299, 2.237, 5.442], [8.869, 8.301, 5.055], [1.975, 8.426, 10.525], [10.222, 1.77, 7.363], [5.901, 5.768, 12.331], [0.951, 1.692, 10.557], [6.331, 4.442, 11.58], [7.6, 8.695, 7.342], [9.214, 0.502, 9.448], [2.43, 9.941, 6.966], [0.027, 5.368, 11.626], [7.66, 4.753, 15.2], [1.639, 5.434, 17.436], [3.027, 7.865, 16.491], [6.252, 9.077, 23.933], [2.976, 3.967, 17.699], [10.181, 2.984, 16.631], [2.754, 9.08, 23.935], [9.847, 0.16, 20.251], [4.387, 0.995, 17.86], [7.853, 6.5, 16.388], [8.056, 4.129, 17.694], [4.498, 6.674, 21.931], [1.881, 0.212, 15.594], [1.348, 5.672, 12.535], [4.497, 2.677, 23.507], [9.75, 6.638, 23.892], [1.0, 9.399, 22.122], [2.75, 3.825, 23.945], [5.266, 3.222, 11.975], [6.248, 1.384, 23.878], [5.98, 6.766, 15.399], [2.751, 0.014, 22.402], [0.992, 1.429, 21.922], [6.252, 0.015, 22.405], [4.496, 1.424, 21.922], [5.372, 9.863, 15.778], [9.752, 0.018, 22.408], [9.752, 9.082, 23.94], [4.574, 1.417, 14.315], [4.501, 9.397, 22.116], [8.001, 1.428, 21.926], [4.502, 7.931, 23.512], [8.04, 6.592, 19.866], [6.112, 4.392, 18.57], [0.998, 2.676, 23.512], [4.477, 7.973, 15.186], [6.245, 3.825, 23.935], [10.145, 4.35, 18.247], [3.688, 0.893, 16.037], [7.498, 10.349, 16.191], [8.003, 7.931, 23.513], [0.648, 0.631, 18.108], [6.248, 5.265, 22.411], [2.749, 5.266, 22.418], [1.145, 7.192, 16.492], [4.19, 3.513, 19.274], [1.001, 7.933, 23.517], [9.748, 1.386, 23.883], [8.196, 0.13, 18.164], [4.794, 4.642, 17.029], [2.742, 0.774, 20.203], [9.75, 5.268, 22.418], [8.004, 6.677, 21.93], [0.908, 1.638, 19.836], [6.953, 6.427, 18.133], [6.224, 0.288, 20.31], [8.001, 4.151, 22.125], [8.004, 9.4, 22.12], [7.126, 1.936, 16.203], [2.751, 6.638, 23.888], [2.573, 2.577, 16.373], [2.746, 1.383, 23.873], [1.0, 4.152, 22.13], [6.254, 6.635, 23.883], [7.983, 1.359, 19.801], [9.591, 5.417, 19.964], [4.496, 4.148, 22.12], [7.998, 2.679, 23.512], [9.748, 3.828, 23.944], [4.637, 1.502, 19.73], [6.404, 5.355, 20.298], [0.996, 6.679, 21.934], [8.816, 8.33, 19.482], [5.423, 4.678, 14.708], [4.675, 9.007, 13.437], [9.551, 0.374, 15.888], [5.904, 7.814, 11.344], [2.882, 3.734, 12.562], [9.766, 6.054, 16.905], [9.538, 2.667, 19.508], [8.987, 2.569, 14.203], [1.415, 3.382, 18.973], [8.101, 8.448, 16.242], [0.36, 8.545, 17.646], [0.544, 1.206, 16.396], [7.422, 10.392, 14.132], [8.766, 9.044, 11.741], [5.607, 0.038, 13.704], [9.722, 9.57, 18.6], [8.352, 3.174, 15.944], [6.524, 2.59, 19.315], [9.596, 10.233, 13.396]]}, "structure_after_r2SCAN": {"cell_angstrom": [10.5, 10.5, 29.0], "elements": "Si O O Si O O Si O O O O O O O O O O O Si Si O Si O O O O Si Si O O Si O O Si Si O Si O Si Si O O O O Si Si O O O O O O O Si Si O O O Si Si Si O O Si O O O Si O O O Si O O O O Hf O O O O Hf O O O O Hf O O O O O O Hf O Hf O O Hf O O O O Hf Hf Hf Hf Hf O Hf Hf Hf Hf O Hf Hf Hf O Hf O O O O Hf O Hf O O O O O O O O O O Hf O O Hf O Hf O O O Pb O O Pb Pb O O O O O O Ti O O Ti Ti Ti O Pb", "tags": "00100110100011011001000010011011101100100111100001101101110010010111010111121121111211222212122221221222112121112122112211122111221212221122211211111111111111111111", "positions_angstrom": [[9.808, 4.388, 5.851], [6.827, 3.411, 7.645], [9.499, 6.524, 11.873], [0.954, 9.727, 6.298], [6.502, 7.398, 5.302], [4.957, 6.858, 9.66], [2.957, 4.481, 9.014], [2.878, 5.903, 8.207], [8.464, 7.544, 9.654], [0.759, 0.532, 5.313], [5.803, 4.938, 5.854], [9.678, 7.114, 7.306], [3.578, 6.587, 14.033], [9.227, 1.649, 11.826], [9.866, 4.404, 7.466], [2.877, 8.253, 9.157], [7.796, 3.842, 12.212], [4.779, 7.23, 7.14], [6.358, 0.833, 6.286], [9.892, 1.702, 10.337], [8.28, 4.0, 5.457], [10.03, 7.358, 5.743], [0.396, 3.266, 5.358], [7.738, 0.859, 7.185], [6.458, 4.469, 9.977], [0.888, 8.255, 5.617], [6.811, 3.658, 6.048], [9.444, 7.876, 10.93], [2.643, 7.783, 11.894], [4.859, 0.7, 7.003], [0.072, 4.143, 8.881], [1.201, 7.613, 14.4], [5.932, 0.58, 11.91], [3.263, 0.778, 7.437], [5.82, 3.425, 8.906], [3.038, 4.563, 10.609], [3.914, 7.117, 8.483], [10.159, 9.804, 7.32], [5.203, 1.796, 11.209], [6.037, 6.415, 6.498], [4.265, 3.652, 8.464], [10.368, 3.928, 12.237], [5.779, 1.991, 9.71], [1.592, 3.678, 8.6], [2.212, 7.016, 13.278], [0.844, 1.93, 6.163], [7.196, 6.24, 7.656], [6.655, 10.052, 5.305], [10.175, 5.834, 5.176], [2.142, 9.986, 10.98], [0.229, 5.334, 9.997], [2.39, 1.992, 6.726], [0.464, 8.118, 10.383], [2.427, 0.932, 10.424], [7.415, 8.677, 5.7], [3.55, 1.662, 11.351], [9.572, 3.105, 9.641], [3.148, 0.904, 9.012], [9.21, 0.554, 7.832], [8.287, 7.394, 8.075], [9.086, 3.051, 12.712], [6.299, 2.237, 5.442], [8.869, 8.301, 5.055], [2.045, 8.443, 10.535], [10.222, 1.77, 7.363], [6.02, 5.778, 12.326], [1.006, 1.672, 10.531], [6.432, 4.437, 11.592], [7.6, 8.695, 7.342], [9.23, 0.52, 9.451], [2.43, 9.941, 6.966], [0.126, 5.401, 11.623], [7.832, 4.825, 15.214], [1.841, 5.617, 17.518], [3.187, 7.976, 16.487], [6.541, 9.304, 24.006], [3.298, 4.242, 17.782], [10.421, 3.075, 16.636], [3.042, 9.307, 24.008], [10.118, 0.362, 20.32], [4.675, 1.054, 17.95], [8.062, 6.598, 16.385], [8.323, 4.269, 17.694], [4.787, 6.902, 22.004], [2.124, 0.568, 15.636], [1.428, 5.746, 12.554], [4.785, 2.904, 23.58], [10.039, 6.865, 23.965], [1.289, 9.626, 22.195], [3.039, 4.052, 24.017], [5.346, 3.24, 11.994], [6.536, 1.611, 23.951], [6.178, 6.882, 15.404], [3.039, 0.241, 22.474], [1.281, 1.656, 21.995], [6.541, 0.242, 22.478], [4.785, 1.651, 21.994], [5.576, 9.941, 15.831], [10.04, 0.246, 22.481], [10.041, 9.309, 24.012], [4.846, 1.506, 14.346], [4.79, 9.624, 22.189], [8.289, 1.655, 21.998], [4.791, 8.158, 23.584], [8.328, 6.802, 19.935], [6.416, 4.578, 18.665], [1.286, 2.904, 23.585], [4.655, 8.075, 15.221], [6.534, 4.052, 24.007], [10.418, 4.496, 18.267], [3.972, 1.12, 16.114], [7.653, 10.43, 16.261], [8.292, 8.158, 23.585], [0.876, 0.765, 18.164], [6.537, 5.492, 22.484], [3.038, 5.493, 22.49], [1.304, 7.313, 16.483], [4.493, 3.682, 19.333], [1.29, 8.16, 23.59], [10.037, 1.613, 23.955], [8.439, 0.263, 18.214], [5.111, 4.964, 17.16], [3.021, 0.962, 20.269], [10.039, 5.495, 22.491], [8.292, 6.904, 22.002], [1.19, 1.794, 19.886], [7.3, 6.59, 18.191], [6.516, 0.475, 20.382], [8.29, 4.378, 22.198], [8.293, 9.627, 22.192], [7.336, 2.033, 16.245], [3.039, 6.865, 23.961], [3.221, 2.954, 16.343], [3.035, 1.61, 23.946], [1.288, 4.379, 22.203], [6.542, 6.862, 23.955], [8.266, 1.52, 19.868], [9.864, 5.615, 19.932], [4.784, 4.375, 22.192], [8.287, 2.906, 23.584], [10.036, 4.055, 24.017], [4.928, 1.67, 19.786], [6.697, 5.55, 20.372], [1.285, 6.906, 22.007], [9.127, 8.534, 19.6], [5.582, 4.77, 14.798], [4.822, 9.085, 13.481], [9.733, 0.398, 15.915], [5.876, 7.817, 11.362], [2.961, 3.773, 12.59], [10.002, 6.147, 16.798], [9.819, 2.846, 19.538], [9.186, 2.647, 14.23], [1.706, 3.491, 18.939], [8.293, 8.546, 16.226], [0.533, 8.689, 17.612], [0.648, 1.298, 16.437], [7.605, 10.493, 14.19], [8.774, 9.022, 11.782], [5.8, 0.105, 13.721], [9.991, 9.744, 18.645], [8.556, 3.278, 15.969], [6.817, 2.742, 19.339], [9.717, 10.185, 13.409]]}, "run_times": ["melt and quench of 2 cells with the learned potential PET-MAD, 64 runs (164 atoms): 3,334 to 6,077 s each on 4 vCPUs (AMD EPYC).", "r²SCAN relaxation, 127 runs (164 atoms): 115 to 1,108 s each on 16 vCPUs (AMD EPYC, Intel Xeon).", "HSE06 single point, 4 runs (164 atoms): 477 to 693 s each on 16 vCPUs (AMD EPYC)."]}